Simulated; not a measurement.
{"formula": "TiW3(PO4)6", "space_group": "P1", "property": "band gap and magnetic moments under pressure", "method": {"name": "r²SCAN+U (U = 1.4 eV on Ti and 3 eV on W), from cells of slightly less and more volume with the shape and atoms relaxed, at 0 K", "program": "dft", "known_error": "In our tests of r²SCAN on nine mostly stiff crystals without moments, the gap's dE/d ln V was on average 1.0 eV from the measured one and its dE/dP 7 meV per GPa, though a soft crystal's error per GPa can be many times that, and those tests say nothing of a magnet's slopes."}, "notes": ["The slopes leave out spin–orbit coupling, which can change them.", "The remaining notes are on the crystal's structure and ground state.", "The gap in r²SCAN+U may be too narrow, but a U on Mo or W can also open a gap in a crystal that is really a metal.", "The magnetic orders were compared without spin–orbit coupling, which is strong on W, and can change which is lowest.", "r²SCAN+U can choose the wrong magnetic order, or give one to a crystal that really has none.", "With a U, an order of the d orbitals can distort a crystal far more than it really does."], "caution": "Some of these results are doubtful; see the notes after them.", "values": {"gap_slope_with_pressure_meV_per_GPa": null, "gap_slope_with_log_volume_eV": null, "least_direct_gap_slope_with_log_volume_eV": null, "log_moment_slope_with_log_volume": null, "hydrostatic_bulk_modulus_GPa": null}, "structure": {"cell": {"a": 8.54, "b": 8.574, "c": 8.857, "alpha": 118.51, "beta": 90.44, "gamma": 119.69}, "sites": [["Ti", "1a", 0, 0, 0], ["W", "1a", 0.2128, 0.4219, 0.6447], ["W", "1a", 0.5074, 0.0092, 0.5087], ["W", "1a", 0.7188, 0.4277, 0.151], ["P", "1a", 0.1104, 0.4896, 0.3178], ["P", "1a", 0.3202, 0.2093, 0.8232], ["P", "1a", 0.3946, 0.2199, 0.3257], ["P", "1a", 0.6117, 0.933, 0.832], ["P", "1a", 0.8344, 0.9327, 0.328], ["P", "1a", 0.89, 0.5033, 0.8224], ["O", "1a", 0.0148, 0.1061, 0.4963], ["O", "1a", 0.0511, 0.4642, 0.7788], ["O", "1a", 0.0571, 0.2874, 0.1406], ["O", "1a", 0.102, 0.4579, 0.4744], ["O", "1a", 0.1364, 0.0815, 0.8496], ["O", "1a", 0.2381, 0.1082, 0.1578], ["O", "1a", 0.2975, 0.6806, 0.3525], ["O", "1a", 0.3309, 0.3863, 0.8093], ["O", "1a", 0.3398, 0.0552, 0.6567], ["O", "1a", 0.3646, 0.3676, 0.4957], ["O", "1a", 0.3937, 0.054, 0.3478], ["O", "1a", 0.417, 0.7343, 0.7857], ["O", "1a", 0.4916, 0.3317, 0.9926], ["O", "1a", 0.5854, 0.3718, 0.3185], ["O", "1a", 0.6169, 0.9782, 0.6843], ["O", "1a", 0.644, 0.1241, 0.0131], ["O", "1a", 0.675, 0.9641, 0.3637], ["O", "1a", 0.7129, 0.336, 0.6593], ["O", "1a", 0.7647, 0.8946, 0.8492], ["O", "1a", 0.7731, 0.717, 0.2995], ["O", "1a", 0.8615, 0.4917, 0.9874], ["O", "1a", 0.8728, 0.934, 0.1619], ["O", "1a", 0.9472, 0.5214, 0.297], ["O", "1a", 0.9643, 0.7245, 0.8633]], "relaxed_in": "r²SCAN+U (U = 1.4 eV on Ti and 3 eV on W)", "starting_structure": "a calculated one from the Materials Project"}, "ground_state": {"method": "r²SCAN+U", "program": "dft", "energy_above_hull_meV_per_atom": 5, "band_gap_eV": 1.42, "band_gap_with_spin_orbit_eV": 1.38, "magnetic_order": "antiferromagnetic"}, "notes_on_the_results": {"notes": ["Under pressure the structure rearranges, with atoms moving by up to 0.13 Å, so the numbers that follow may be far off, and don't count as results. With 2% less and more volume (steps of 0.02 in ln V), and the shape and atoms relaxed, in the same magnetic order, the pressure changes by +1.02 and −1.07 GPa, which is a bulk modulus of 52.4 GPa. Each 1% of volume changes a by 0.32%, b by 0.36% and c by 0.30%, and the angles too. The r²SCAN+U gap changes by +20 meV when squeezed and by −33 meV when stretched. Those make no single slope. The squeezed side alone gives a dE/d ln V of −0.98 eV and the stretched side −1.64, and neither counts as a result. The least direct gap changes by +20 meV when squeezed and by −33 meV when stretched. Those make no single slope. The squeezed side alone gives a dE/d ln V of −1.00 eV and the stretched side −1.66, and neither counts as a result. The integral of the spin density's size, which is 0.13 μB per atom, changes by −0.05% when squeezed and by −0.06% when stretched, so d ln m/d ln V is 0.00.", "The remaining notes are on the crystal's structure and ground state.", "The crystal's relaxation began in space group R3 with 34 atoms in the primitive cell, and didn't keep that symmetry."]}, "run_times": {"this_property": ["r²SCAN+U relaxation in a fixed cell, 11 runs (68 atoms, 60 k-points, spin-polarised): from 18 min (9 steps) to 28 min (12 steps) on 16 vCPUs (AMD EPYC), summing to 4.2 h.", "r²SCAN+U single point with band energies, 3 runs (68 atoms, 60 k-points, spin-polarised): from 3.7 min to 6.5 min (both of those: bands at 48 k-points) on 16 vCPUs (AMD EPYC), summing to 14 min.", "Together these used 70 vCPU-hours."]}}